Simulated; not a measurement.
{"formula": "Tl3AsSe3", "space_group": "R3m", "property": "relaxed structure and ground state", "method": {"name": "OFR2", "program": "VASP 6.6.1", "in_general": "The crystal is relaxed with density functional theory in VASP, a plane-wave PAW code, using OFR2, a meta-GGA functional that takes the density's Laplacian in place of the orbitals' kinetic energy, with spin. DFT starts from a learned potential's guess (PET-MAD or PET-OMat) where that lies near the starting structure, and from the starting structure too where the guess goes far. A few collinear magnetic orders are tried wherever a moment survives, and the relaxation keeps the starting symmetry unless such an order lowers it. All this is at 0 K, for perfectly ordered crystals, without zero-point energy, spin–orbit coupling, a Hubbard U or long-range dispersion forces. VASP gives the energies, forces and stresses, and our own optimiser moves the atoms and the cell, with the stress corrected for the finite cutoff. In our tests 14 of 17 magnets with up to four atoms gave a result, for 4 to 38 core-hours each, and most larger ones hadn't after three hours on 16 CPUs. Its stress missed its energy's slope by enough to move the volumes of elemental H, Mn and Fe by 4 to 5%, and its forces on Zr were noisy by up to 0.08 eV/Å. Two elements that it doesn't take here converged in it to energies that seem too low by over 0.1 eV per atom, and a compound could do the same.", "caveats": ["Spin–orbit coupling, which is left out, may narrow or close this gap. In our tests on 202 insulators with thallium, pooled over methods from PBE and r²SCAN to hybrids and G₀W₀, it took 0.15 eV off the gap in the median, and up to 1.0.", "In our tests this functional took one or more elements, which it isn't run on, to energies that seem too low by over 0.1 eV per atom. A compound could do the same."]}, "structure": {"cell": {"a": 9.876, "c": 7.083}, "sites": [["Tl", "9b", 0.1298, 0.8702, 0], ["As", "3a", 0, 0, 0.5916], ["Se", "9b", 0.1261, 0.8739, 0.4424]], "relaxed_in": "OFR2", "starting_structure": "a calculated one from the Materials Project", "before_relaxation": {"space_group": "R3m", "cell": {"a": 10.11, "c": 7.133}, "sites": [["Tl", "9b", 0.1321, 0.8679, 0], ["As", "3a", 0, 0, 0.5914], ["Se", "9b", 0.1235, 0.8765, 0.4455]]}}, "values": {"volume_Å3_per_atom": 28.49, "density_g_per_cm3": 7.7, "formation_energy_eV_per_atom": -0.331, "band_gap_eV": 0.63, "least_direct_gap_eV": 0.63, "magnetic_order": "none"}, "notes_on_the_results": {"notes": ["Relaxed Tl₃AsSe₃: space group R3m, 7 atoms in the primitive cell, 28.49 Å³ per atom, 7.70 g/cm³", "Neighbours: Tl has 5 Se (1 at 3.13, 2 at 3.14 and 2 at 3.49 Å) [1 more Se at 3.95 Å]. As has 3 Se at 2.40 Å [AsSe₃ trigonal pyramid]. Se has 1 As at 2.40 Å and 5 Tl (1 at 3.13, 2 at 3.14 and 2 at 3.49 Å). The shortest Tl–As distance is 3.65 Å and Tl–Tl 3.85 Å.", "Formation energy: −0.331 eV per atom, from hcp Tl (space group P6_3/mmc), grey As (space group R-3m) and trigonal Se (space group P3_121).", "Magnetism: no moments survive from a start with parallel spins.", "Band gap (OFR2): 0.63 eV, direct, at the zone-boundary point k = (0, 1, 0.5). Spin–orbit coupling, which is left out, may narrow or close this gap. In our tests on 202 insulators with thallium, pooled over methods from PBE and r²SCAN to hybrids and G₀W₀, it took 0.15 eV off the gap in the median, and up to 1.0. Here k is in the reciprocal axes of the conventional cell."]}, "run_times": {"this_calculation": ["VASP, OFR2 single point (7 atoms, 3×3×3 k-mesh, spin-polarised, light settings): 96 s on 4 vCPUs (AMD EPYC).", "The learned potential PET-OMat, finite-difference Hessian to precondition DFT's relaxation, 2 runs (7 atoms): 11 to 12 s each on 4 vCPUs (AMD EPYC).", "VASP, OFR2 relaxation (7 atoms, 3×3×3 k-mesh, 5 steps): 5.5 min on 4 vCPUs (AMD EPYC).", "VASP, OFR2 relaxation (7 atoms, 5×5×5 k-mesh, 5 steps): 3.8 min on 16 vCPUs (Intel Xeon).", "VASP, OFR2 single point with band energies (7 atoms, 5×5×5 k-mesh, bands at 121 k-points): 2.6 min on 16 vCPUs (AMD EPYC).", "Together these used 2.2 vCPU-hours."]}}